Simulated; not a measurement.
{"formula": "Mn2Pd3Ga", "space_group": "Cmmm", "property": "relaxed structure and formation energy", "method": {"name": "r²SCAN", "program": "dft", "known_error": "On magnetic metals in our tests, it missed measured formation enthalpies by 0.08 eV per atom and volumes by 2% on average. Its competing phases and elements may have used any of our builds. Put on one zero, their energies agreed within 0.13 meV per atom in nine of ten, but about one magnetic run in fifty ended in another state."}, "notes": ["A learned potential took the relaxation's first steps, and DFT finished it. No distortion of lower symmetry was looked for, except any that an order of spins or orbitals brings, so the crystal may be unstable against one.", "The hull is built from a list of measured and predicted phases of these elements, in the same method. Most of those were relaxed by a learned potential and then loosely by DFT, which in a few left the potential's cell as it was.", "In our tests the cohesive energies of 22 transition metals missed by 0.4 eV per atom on average, and a compound carries its elements' errors in proportion.", "The states at the Fermi level are averaged over about 0.1 eV.", "A label such as Mn1 counts that element's sites, in the structure's order.", "Our list of phases has no other structure of this formula, so none was compared.", "r²SCAN can give a metal moments that are too large, or that the real one lacks, and can choose the wrong order.", "r²SCAN's large moments on Mn made several metals' volumes over 5% too large in our tests."], "caution": "Some of these results are doubtful; see the notes after them.", "structure": {"cell": {"a": 4.082, "b": 12.313, "c": 7.016}, "sites": [["Mn", "2a", 0, 0, 0], ["Mn", "2d", 0, 0, 0.5], ["Mn", "4i", 0, 0.3337, 0], ["Pd", "4l", 0, 0.5, 0.2533], ["Pd", "8n", 0, 0.1693, 0.2615], ["Ga", "4j", 0, 0.3387, 0.5]], "relaxed_in": "r²SCAN", "before_relaxation": {"source": "a calculated one from the Alexandria database", "space_group": "Cmmm", "cell": {"a": 4.476, "b": 13.424, "c": 6.007}, "sites": [["Mn", "2a", 0, 0, 0], ["Mn", "2d", 0, 0, 0.5], ["Mn", "4i", 0, 0.3341, 0], ["Pd", "4l", 0, 0.5, 0.2496], ["Pd", "8n", 0, 0.1696, 0.2556], ["Ga", "4j", 0, 0.3386, 0.5]]}}, "values": {"formation_energy_eV_per_atom": -0.556, "energy_above_hull_meV_per_atom": 26, "cohesive_energy_eV_per_atom": 4.16, "band_gap_eV": 0.0, "states_at_fermi_level_per_eV_per_atom": 0.36, "unenhanced_sommerfeld_coefficient_mJ_per_K2_per_mol_of_atoms": 0.85, "density_g_per_cm3": 9.4, "volume_Å3_per_atom": 14.69, "magnetic_order": "antiferromagnetic", "kind_of_order_is_decided_in_this_method": true, "net_moment_μB_per_formula_unit": 0.0, "dimensions_of_bonding": 3, "is_polar": false, "nearest_neighbours_Å": {"Pd–Ga": 2.63, "Mn–Pd": 2.67}, "neighbours": {"Mn1": "8 Pd (4 at 2.71 and 4 at 2.78 Å) and 4 Mn at 2.89 Å [cuboctahedron]", "Mn2": "8 Pd (4 at 2.67 and 4 at 2.68 Å) and 4 Ga at 2.85 Å [cuboctahedron]", "Mn3": "8 Pd (2 at 2.71, 2 at 2.73 and 4 at 2.74 Å) and 4 Mn (2 at 2.89 and 2 at 2.90 Å) [cuboctahedron]", "Pd1": "2 Ga at 2.63 Å, 6 Mn (2 at 2.68 and 4 at 2.71 Å) and 4 Pd at 2.92 Å [cuboctahedron]", "Pd2": "3 Ga (2 at 2.64 and 1 at 2.67 Å), 5 Mn at 2.67 to 2.78 Å and 4 Pd (2 at 2.85 and 2 at 2.92 Å)", "Ga": "8 Pd (2 at 2.63, 4 at 2.64 and 2 at 2.67 Å), 2 Mn at 2.85 Å and 2 Ga at 2.99 Å [cuboctahedron]"}, "lowest_mixture_of_other_formulas": [{"formula": "MnPd", "space_group": "P4/mmm", "share_of_atoms": 0.667, "formation_energy_eV_per_atom": -0.544, "structure_is_from": "the Materials Project"}, {"formula": "PdGa", "space_group": "P2_13", "share_of_atoms": 0.333, "formation_energy_eV_per_atom": -0.656, "structure_is_from": "the Materials Project"}], "energy_above_that_mixture_meV_per_atom": 26}, "notes_on_the_results": {"notes": ["The crystal's relaxation moved far from the starting structure.", "The formation energy is relative to antiferromagnetic δ-Mn (lower in r²SCAN than its usual form), fcc Pd (ferromagnetic in r²SCAN, unlike the real metal; the moments lower that metal by about 10 meV per Pd atom) and α-Ga."]}, "run_times": {"relaxation_and_ground_state": ["The learned potential PET-OMat, first guess at the structure, which DFT may not use (12 atoms): 7 s on 4 vCPUs (Intel Xeon).", "r²SCAN single point, 7 runs (spin-polarised): from 27 s (24 atoms, 24 k-points) to 69 s (12 atoms, 240 k-points, light settings) on 4 vCPUs (Intel Xeon), summing to 5.9 min.", "r²SCAN single point, 37 runs (spin-polarised): from 7 s (12 atoms, 240 k-points, light settings) to 43 s (24 atoms, 270 k-points) on 16 vCPUs, summing to 11 min.", "r²SCAN relaxation, 11 runs (spin-polarised): from 12 s (12 atoms, 192 k-points, 6 steps) to 95 s (24 atoms, 240 k-points, 12 steps) on 16 vCPUs, summing to 7.4 min.", "r²SCAN single point with band energies (24 atoms, 240 k-points, bands at 120 k-points, spin-polarised): 69 s on 16 vCPUs (AMD EPYC).", "Together these used 5.6 vCPU-hours."]}}